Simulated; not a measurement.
{"fragment": "CH3C(CH)CH3", "formula": "C4H7", "face": "CoAl(110)", "about": "Part of a network of reactions for the thermal atomic layer deposition of CoAl on itself. The slab was cut from the crystal at rev-vdW-DF2's lattice (a = 2.839 Å), and is 6.2 Å thick, with its lowest 50% of atoms held and Al and Co outermost. It's the face that NiAl and RhAl have lowest in rev-vdW-DF2, and its surface energy is 5% above that of CoAl's own lowest, (210), at the middle of the film's range of chemical potentials. In rev-vdW-DF2's tests of this slab with Cl, CO and an adatom, a finer k-mesh than the energies' moved an energy of adsorption by up to 0.02 eV (0.8%), a wider cell (where the site was the same) by 0.006 eV (0.3%), and more held layers by 0.04 eV (1.9%), where the percentages are of those energies' mean size. The clean slab has no moment in rev-vdW-DF2, but r²SCAN+rVV10 has a magnetic state that is 41 meV an atom lower, which isn't used.", "method": "Plane-wave PAW DFT. rev-vdW-DF2 made the structures and vibrations, from starts that learned potentials proposed, and r²SCAN+rVV10, optB88-vdW and RPBE are single points on those structures. optB88-vdW is close kin to rev-vdW-DF2, so their agreement shows little, and RPBE has no dispersion, so it binds large fragments too weakly. A star marks what is adsorbed. Each fragment is alone in its cell on a clean face, where a film that grows is crowded and rough. Energies are electronic, with no zero-point energy unless they say so. The slab is Al32Co32, with its lowest 32 atoms held, in a cell of 0.91 nm² by 22.5 Å, with a dipole correction. Its k-mesh is 2×2 shifted for structures and 3×3 shifted for energies, which are extrapolated from a Gaussian smearing of 0.2 eV. Each energy had a search for lower electronic states. rev-vdW-DF2's also tested for a magnet, and the other methods have spin only where it found one. Free molecules and solids were relaxed in rev-vdW-DF2 too, in cells and meshes of their own, and each method has one cutoff for them and the slab. Atoms count as bonded within 1.22 times the sum of their covalent radii plus 0.1 Å, and hollows of different stacking aren't told apart. Wavenumbers are with the slab held still, so by the reduced mass the stretch of a bond to one of its atoms is too low, by up to about half where that atom is much the lighter.", "search": "The learned potential PET-MAD relaxed 112 starts, which were made by docking it at random sites. It then tried 64 changes to the lowest. Another learned potential relaxed 144 more starts. DFT relaxed 4 of the proposed structures.", "known_errors": ["Against 9 binding energies of H, O and small molecules on Ru, Rh and Ir, derived from measurements, the mean absolute error was 0.33 eV (29% of the mean size) in rev-vdW-DF2, 0.49 (43%) in r²SCAN+rVV10, 0.33 (29%) in optB88-vdW and 0.29 (25%) in RPBE. In rev-vdW-DF2, all of them were too strong. RPBE's error is mostly that of NH₃ and two alkanes, which it binds too weakly or not at all. In rev-vdW-DF2, 7 differences between them of over 0.2 eV (0.61 on average) were 25% off, and 100% had the right sign. So rev-vdW-DF2 missed our pass mark (0.2 eV and 25%, with differences under 50% off and 85% right in sign). Trends between faces are barely tested. No measured case had a halogen, a precursor or a large ligand, or was on Mo or a compound.", "A random 75 early fragments were searched again, about three times as hard and from another seed. In rev-vdW-DF2 that found a state over 0.1 eV lower (3% of a mean formation energy) in 6 of them, by at most 0.8 eV. The larger ones among them had had about 50 to 65 starts on PET-MAD, where later ones have 112."], "formation_energy_eV": {"reaction": "4 CH4(g) → CH3C(CH)CH3* + 4.5 H2(g)", "rev-vdW-DF2": 2.63, "r²SCAN+rVV10": 2.88, "optB88-vdW": 2.69, "RPBE": 4.04, "range": "1.41 eV, 46% of their mean size (0.25 eV without RPBE)", "signs": "agree"}, "in_rev-vdW-DF2": {"bonded": "C to 1 Al and 2 Co; H to 1 Al; C to 1 Co", "bonds_to_the_slab_Å": {"C1–Co(s)": [1.95, 2.04], "C1–Al(s)": [2.16], "H2–Al(s)": [2.0], "C3–Co(s)": [2.14]}, "own_bonds_Å": {"C1–C3": 1.44, "C3–C4": 1.52, "C3–C8": 1.52}, "bader_charge_e": -0.79, "bader_charges_e": {"C1": -0.64, "C3": -0.09, "C4": 0.02, "C8": 0.01}, "work_function_eV": {"clean": 5.0, "with_it": 4.43}, "d_band_centre_of_the_bonded_atoms_when_clean_eV": -0.72, "largest_move_of_a_slab_atom_Å": 0.23, "wavenumbers_cm-1": "86 121 154 223 229 258 278 365 441 467 565 780 826 915 955 1007 1031 1107 1248 1289 1344 1363 1391 1420 1428 1447 2601 2879 2900 2925 2968 2979 2998", "poses_and_their_eV_above_it_on_the_structures_mesh": [["C to 1 Al and 2 Co; H to 1 Co", -0.01], ["C to 1 Al and 2 Co; H to 1 Al; C to 1 Co", 0.0], ["C to 1 Al and 2 Co; H to 1 Co; C to 1 Co", 0.09]], "structure_Å": "C1 0.00 0.00 1.35; H2 0.79 -0.66 1.82; C3 -0.02 1.25 2.08; C4 1.17 1.55 2.99; H5 1.34 2.63 3.07; H6 0.96 1.17 4.01; H7 2.10 1.08 2.64; C8 -1.29 1.79 2.70; H9 -1.37 1.39 3.73; H10 -1.30 2.89 2.77; H11 -2.21 1.46 2.19; Al(s) 1.39 -0.82 -0.09; Co(s) 0.40 1.48 0.00; Co(s) -1.14 -0.66 -0.08"}, "run_times": ["a search for a fragment's poses with the learned potential PET-MAD (75 atoms): 518 s on 16 vCPUs (AMD EPYC).", "relaxations with a learned potential, and not DFT (75 atoms): 9 s on one shared H100.", "rev-vdW-DF2 relaxation of a slab, 5 runs (64 to 75 atoms): 17 to 153 s each on 16 vCPUs (AMD EPYC).", "rev-vdW-DF2 single point on a slab, with a search for lower electronic states, 4 runs (64 to 75 atoms): 11 to 418 s each on 16 vCPUs (AMD EPYC).", "r²SCAN+rVV10 single point on a slab, with a search for lower electronic states, 2 runs (64 to 75 atoms): 62 to 131 s each on 16 vCPUs (AMD EPYC).", "optB88-vdW single point on a slab, with a search for lower electronic states, 2 runs (64 to 75 atoms): 23 to 52 s each on 16 vCPUs (AMD EPYC).", "RPBE single point on a slab, with a search for lower electronic states, 2 runs (64 to 75 atoms): 15 to 30 s each on 16 vCPUs (AMD EPYC).", "rev-vdW-DF2 force constants of an adsorbate by finite differences in the DFT code, 2 runs (75 atoms): 326 to 570 s each on 16 vCPUs (AMD EPYC)."]}